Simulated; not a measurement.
{"formula": "NaNiHP2O7", "space_group": "P-1", "property": "altermagnetism and spin splitting", "method": {"name": "r²SCAN+U (U = 2.4 eV on Ni)", "program": "dft", "known_error": "Its classing of a given order agreed with a second analysis for all 137 antiferromagnets in our tests, so it is as sure as the calculated order and structure."}, "notes": ["The remaining notes are on the crystal's structure and ground state.", "In our tests on oxides of divalent Mn or Ni, the gap in r²SCAN with a U was mostly too narrow, by up to 1.8 eV.", "r²SCAN+U can choose the wrong magnetic order, or give one to a crystal that really has none."], "structure": {"cell": {"a": 6.455, "b": 6.508, "c": 6.585, "alpha": 67.04, "beta": 84.05, "gamma": 87.74}, "sites": [["Na", "2i", 0.1609, 0.3144, 0.2393], ["Ni", "2i", 0.3569, 0.7134, 0.3902], ["H", "2i", 0.2165, 0.5734, 0.8002], ["P", "2i", 0.1396, 0.2602, 0.7196], ["P", "2i", 0.3809, 0.8364, 0.8661], ["O", "2i", 0.04, 0.7631, 0.3993], ["O", "2i", 0.0912, 0.3815, 0.8745], ["O", "2i", 0.2067, 0.0132, 0.8749], ["O", "2i", 0.301, 0.7232, 0.7168], ["O", "2i", 0.33, 0.3634, 0.5523], ["O", "2i", 0.3835, 0.6664, 0.0988], ["O", "2i", 0.4185, 0.0454, 0.2478]], "relaxed_in": "r²SCAN+U (U = 2.4 eV on Ni)", "starting_structure": "a calculated one from the Alexandria database"}, "values": {"is_altermagnet": false, "largest_spin_moment_within_a_sphere_μB": 1.74}, "ground_state": {"method": "r²SCAN+U", "program": "dft", "energy_above_hull_meV_per_atom": 0, "magnetic_order": "antiferromagnetic"}, "notes_on_the_results": {"notes": ["In the calculated order, spins are parallel out to 4.97 Å, and opposed in all of the Ni–Ni pairs at 5.23 Å and in all at 5.25 Å. The real crystal's pattern can be another.", "It isn't an altermagnet, since a translation takes one spin's atoms to the other's, which makes the two spins' bands the same at every k-point. None of the orders that were searched is one."]}}